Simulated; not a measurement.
{"formula": "Nb4FeNi", "space_group": "P4/mcc", "property": "relaxed structure and formation energy", "method": {"name": "r²SCAN", "program": "dft", "known_error": "On magnetic metals in our tests, it missed measured formation enthalpies by 0.08 eV per atom and volumes by 2% on average. Its competing phases and elements may have used any of our builds. Put on one zero, their energies agreed within 0.13 meV per atom in nine of ten, but about one magnetic run in fifty ended in another state."}, "notes": ["A learned potential took the relaxation's first steps, and DFT finished it. No distortion of lower symmetry was looked for, except any that an order of spins or orbitals brings, so the crystal may be unstable against one.", "The hull is built from a list of measured and predicted phases of these elements, in the same method. Most of those were relaxed by a learned potential and then loosely by DFT, which in a few left the potential's cell as it was.", "In our tests the cohesive energies of 22 transition metals missed by 0.4 eV per atom on average, and a compound carries its elements' errors in proportion.", "The states at the Fermi level are averaged over about 0.1 eV.", "The formation energy is relative to bcc Nb, ferromagnetic bcc Fe and ferromagnetic fcc Ni.", "Our list of phases has no other structure of this formula, so none was compared.", "r²SCAN puts the magnetic metals Cr, Fe and Co too low in energy beside many of their compounds, so one that has been made can seem unstable, most of all where that element is among its competing phases. In our tests, the formation energies of CoSb, Co₂P, Zr₂Co, HfCo₂, FeGe, FeSi and Cr₃Si lay about 0.1 to 0.2 eV per atom above measured ones, but those of Pt's alloys with Cr or Fe (CrPt₃, FePt, FePt₃ and Fe₃Pt) lay about as far below.", "r²SCAN can give a metal moments that are too large, or that the real one lacks, and can choose the wrong order."], "values": {"formation_energy_eV_per_atom": -0.06, "energy_above_hull_meV_per_atom": 34, "cohesive_energy_eV_per_atom": 5.9, "band_gap_eV": 0.0, "states_at_fermi_level_per_eV_per_atom": 0.9, "unenhanced_sommerfeld_coefficient_mJ_per_K2_per_mol_of_atoms": 2.11, "density_g_per_cm3": 8.55, "volume_Å3_per_atom": 15.73, "magnetic_order": "ferromagnetic", "kind_of_order_is_decided_in_this_method": true, "net_moment_μB_per_formula_unit": 0.93, "dimensions_of_bonding": 3, "is_polar": false, "nearest_neighbours_Å": {"Fe–Fe": 2.46, "Ni–Ni": 2.46, "Nb–Fe": 2.64}, "neighbours": {"Nb": "2 Fe at 2.64 Å, 2 Ni at 2.64 Å and 11 Nb at 2.79 to 3.30 Å", "Fe": "2 Fe at 2.46 Å and 8 Nb at 2.64 Å", "Ni": "2 Ni at 2.46 Å and 8 Nb at 2.64 Å"}, "lowest_mixture_of_other_formulas": [{"formula": "Nb2Ni", "space_group": "I4/mcm", "share_of_atoms": 0.5, "formation_energy_eV_per_atom": -0.169, "structure_is_by_analogy": true}, {"formula": "Nb6Fe7", "space_group": "R-3m", "share_of_atoms": 0.309, "formation_energy_eV_per_atom": -0.033, "structure_is_from": "the Materials Project"}, {"formula": "Nb", "share_of_atoms": 0.191}], "energy_above_that_mixture_meV_per_atom": 34}, "structure": {"cell": {"a": 6.198, "c": 4.914}, "sites": [["Nb", "8m", 0.1591, 0.3409, 0], ["Fe", "2a", 0, 0, 0.25], ["Ni", "2c", 0.5, 0.5, 0.25]], "relaxed_in": "r²SCAN", "before_relaxation": {"source": "a calculated one from the Alexandria database", "space_group": "P4/mcc", "cell": {"a": 6.211, "c": 4.949}, "sites": [["Nb", "8m", 0.1568, 0.3384, 0], ["Fe", "2a", 0, 0, 0.25], ["Ni", "2c", 0.5, 0.5, 0.25]]}}, "notes_on_the_results": {"notes": ["The relaxed crystal is itself among the listed phases, one from Alexandria."]}, "run_times": {"relaxation_and_ground_state": ["The learned potential PET-OMat, first guess at the structure, which DFT may not use (12 atoms): 9 s on 4 vCPUs (AMD EPYC).", "r²SCAN single point, 9 runs (12 atoms): from 12 s (250 k-points, light settings) to 38 s (250 k-points, spin-polarised, light settings) on 4 vCPUs (AMD EPYC), summing to 3.5 min.", "r²SCAN single point, 14 runs (spin-polarised): from 16 s (12 atoms, 448 k-points) to 99 s (48 atoms, 112 k-points) on 16 vCPUs (AMD EPYC), summing to 7.7 min.", "r²SCAN relaxation, 6 runs: from 10 s (12 atoms, 200 k-points, 7 steps) to 2.3 min (48 atoms, 72 k-points, spin-polarised, 5 steps) on 16 vCPUs (AMD EPYC), summing to 6.2 min.", "r²SCAN single point with band energies (12 atoms, 448 k-points, bands at 138 k-points, spin-polarised): 25 s on 16 vCPUs (AMD EPYC).", "Together these used 4.1 vCPU-hours."]}}